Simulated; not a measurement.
{"formula": "Co2FeGa", "space_group": "Fm-3m", "property": "surface energy and work function", "of": {"face": "(1 1 1)", "terminations": ["Co, with Fe at 0.82 Å beneath it as cut", "Ga, with Co at 0.82 Å beneath it as cut"]}, "method": {"name": "r²SCAN on a slab", "program": "dft", "known_error": "In our r²SCAN tests on four faces of Fe and Ni, work functions were 0.25 to 1.0 eV too low, and Fe's mean surface energy matched measurement; other magnets' are untested."}, "notes": ["The slab was started in the crystal's magnetic order, and no other was tried at the face.", "The surface stress is rough: in our test on one face of a metal, it went from 0.8 to 1.9 N/m with the mesh and the thickness.", "The moments are sizes, for each element's outermost atoms, however deep those lie. Each is within a sphere whose radius is about 0.4 of its atom's shortest bond, so a change in that bond at the face changes the value by that alone.", "The cut breaks 28.7 Co–Ga (2.46 Å), 21.5 Co–Co (2.84 Å), 21.5 Fe–Ga (2.84 Å) and 14.4 Co–Fe (2.46 Å) bonds per nm², for the two new faces together.", "The slab's two sides differ, so its energy and stress are their means, and any pair of numbers is in the order of the terminations.", "The slab is bare and stoichiometric. A learned potential (PET-OMat) chose its cut and starting positions, from which r²SCAN relaxed it, with its middle held. A reconstruction may have been missed, and no other thickness was tried.", "The remaining notes are on the crystal's structure and ground state.", "r²SCAN can give a metal moments that are too large, or that the real one lacks, and can choose the wrong order."], "values": {"mean_surface_energy_J_per_m2": 2.68, "work_function_eV": [4.05, 4.77], "mean_tensile_surface_stress_averaged_over_directions_N_per_m": 1.8, "outer_atoms_move_out_from_slab_middle_A": [{"Co": -0.06}, {"Ga": -0.08}], "moment_within_spheres_of_topmost_atoms_μB": [{"Co": 1.91, "Fe": 2.96}, {"Co": 1.37, "Fe": 2.88}], "their_moment_within_spheres_in_the_crystal_μB": [{"Co": 1.32, "Fe": 2.95}, {"Co": 1.32, "Fe": 2.95}]}, "structure": {"cell": {"a": 5.671}, "sites": [["Co", "8c", 0.25, 0.25, 0.25], ["Fe", "4a", 0, 0, 0], ["Ga", "4b", 0.5, 0.5, 0.5]], "relaxed_in": "r²SCAN", "starting_structure": "a measured one from the Crystallography Open Database", "slab": {"atoms": 16, "thickness_A": 13.1, "surface_cell": {"a": 4.01, "b": 4.01, "gamma": 120.0}}}, "ground_state": {"method": "r²SCAN", "program": "dft", "energy_above_hull_meV_per_atom": 0, "magnetic_order": "ferromagnetic"}, "notes_on_the_results": {"notes": ["Another cut of this face gives 2.56 J/m², as the mean of its two sides.", "Another cut of this face gives 2.62 J/m²."]}, "run_times": {"this_property": ["The learned potential PET-OMat, first guess at the structure, which DFT may not use (4 atoms): 11 s on 4 vCPUs (AMD EPYC).", "The learned potential PET-OMat, screening and relaxations of candidate slabs, 3 runs (at most 96 atoms): from 21 s (1 face) to 45 s (7 faces) on 16 vCPUs, summing to 97 s.", "r²SCAN relaxation in a fixed cell, 6 runs (spin-polarised, cell with vacuum): from 3.1 min (16 atoms, 81 k-points, 4 steps) to 23 min (32 atoms, 54 k-points, 6 steps) on 16 vCPUs, summing to 68 min.", "r²SCAN single point, 8 runs (spin-polarised): from 85 s (16 atoms, 196 k-points, cell with vacuum) to 20 min (32 atoms, 112 k-points, cell with vacuum) on 16 vCPUs (AMD EPYC), summing to 55 min.", "r²SCAN single point, 3 runs (4 atoms, spin-polarised): from 2.1 min (3,920 k-points) to 4.3 min (4,620 k-points) on 4 vCPUs (AMD EPYC), summing to 8.7 min.", "Together these used 34 vCPU-hours.", "These runs were for 6 cuts of its faces together."]}}